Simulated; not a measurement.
{"formula": "CaCrAs2O7", "space_group": "P2_1/c", "property": "Bader charges", "method": {"name": "r²SCAN+U (U = 1 eV on Cr), with Bader's analysis of the density", "program": "our DFT code", "known_error": "In our tests on over 100 crystals, our DFT code's and VASP's mean charges of an element differed by 0.01 e in the median, and by about 0.3 e at most, in perchlorates, where our DFT code's match a calculation with all the electrons."}, "notes": ["A Bader charge is not an oxidation state: in a salt it's usually smaller, and in an alloy it also counts how the atoms share the space.", "Our own script averages the atoms' charges, and gives any maximum of the density on a bond between two like atoms of a non-metal or metalloid to those atoms.", "The remaining notes are on the crystal's structure and ground state.", "In our tests on oxides, the gap in r²SCAN with a U missed measured ones by 0.5 eV on average, and was about as often too wide as too narrow.", "r²SCAN+U can choose the wrong magnetic order, or give one to a crystal that really has none."], "structure": {"cell": {"a": 7.405, "b": 9.036, "c": 9.456, "beta": 110.8}, "sites": [["Ca", "4e", 0.2453, 0.0647, 0.0809], ["Cr", "4e", 0.2863, 0.0552, 0.6743], ["As", "4e", 0.0731, 0.7379, 0.7592], ["As", "4e", 0.4686, 0.7078, 0.0377], ["O", "4e", 0.0559, 0.6361, 0.6079], ["O", "4e", 0.1321, 0.2336, 0.7031], ["O", "4e", 0.1512, 0.588, 0.269], ["O", "4e", 0.2435, 0.6443, 0.9135], ["O", "4e", 0.3693, 0.2028, 0.5487], ["O", "4e", 0.4681, 0.6193, 0.5961], ["O", "4e", 0.4968, 0.0824, 0.3246]], "relaxed_in": "r²SCAN+U (U = 1 eV on Cr)", "starting_structure": "a calculated one from the Materials Project"}, "values": {"mean_charges_e": {"Ca": 1.68, "Cr": 1.53, "As": 2.84, "O": -1.27}, "mean_basin_volumes_Å3": {"Ca": 12.2, "Cr": 12.6, "As": 7.8, "O": 15.4}}, "ground_state": {"method": "r²SCAN+U", "program": "our DFT code", "energy_above_hull_meV_per_atom": 113, "magnetic_order": "antiferromagnetic"}, "run_times": {"this_property": ["Our DFT code, r²SCAN+U single point with Bader charges (44 atoms, 72 k-points, spin-polarised): 2.1 min on 16 vCPUs (AMD EPYC)."]}}